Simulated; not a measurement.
{"fragment": "SiClF3", "formula": "SiClF3", "face": "IrSi(011)", "about": "Part of a network of reactions for the thermal atomic layer deposition of IrSi on itself. The slab was cut from the crystal at rev-vdW-DF2's lattice (a = 5.556, b = 3.295, c = 6.265 Å), and is 7.4 Å thick, with its lowest 50% of atoms held and Si outermost. In rev-vdW-DF2 it had the lowest surface energy, by only 1 to 3%, of 38 endings of 9 low-index faces that aren't polar, each in its smallest cell, at chemical potentials midway between those of the film's equilibria with its two neighbouring solids. In rev-vdW-DF2's tests of this slab with Cl, CO and an adatom, a finer k-mesh than the energies' moved an energy of adsorption by up to 0.03 eV (1.6%), and more held layers by 0.07 eV (4.1%), where the percentages are of those energies' mean size.", "method": "Plane-wave PAW DFT. rev-vdW-DF2 made the structures and vibrations, from starts that learned potentials proposed, and r²SCAN+rVV10, optB88-vdW and RPBE are single points on those structures. optB88-vdW is close kin to rev-vdW-DF2, so their agreement shows little, and RPBE has no dispersion, so it binds large fragments too weakly. A star marks what is adsorbed. Each fragment is alone in its cell on a clean face, where a film that grows is crowded and rough. Energies are electronic, with no zero-point energy unless they say so. The slab is Ir48Si48, with its lowest 48 atoms held, in a cell of 1.57 nm² by 25 Å, with a dipole correction. Its k-mesh is 2×2 shifted for structures and 2×2 shifted for energies, which are extrapolated from a Gaussian smearing of 0.2 eV. Each energy had a search for lower electronic states. rev-vdW-DF2's also tested for a magnet, and the other methods have spin only where it found one. Free molecules and solids were relaxed in rev-vdW-DF2 too, in cells and meshes of their own, and each method has one cutoff for them and the slab. Atoms count as bonded within 1.22 times the sum of their covalent radii plus 0.1 Å, and hollows of different stacking aren't told apart. Wavenumbers are with the slab held still, so by the reduced mass the stretch of a bond to one of its atoms is too low, by up to about half where that atom is much the lighter.", "search": "The learned potential PET-MAD relaxed 112 starts, which were made by bringing the free molecule down onto the face, so a form that lies behind a barrier isn't among them. It then tried 96 changes to the lowest. Another learned potential relaxed 144 more starts. DFT relaxed 5 of the proposed structures.", "known_errors": ["Against 9 binding energies of H, O and small molecules on Ru, Rh and Ir, derived from measurements, the mean absolute error was 0.33 eV (29% of the mean size) in rev-vdW-DF2, 0.49 (43%) in r²SCAN+rVV10, 0.33 (29%) in optB88-vdW and 0.29 (25%) in RPBE. In rev-vdW-DF2, all of them were too strong. RPBE's error is mostly that of NH₃ and two alkanes, which it binds too weakly or not at all. In rev-vdW-DF2, 7 differences between them of over 0.2 eV (0.61 on average) were 25% off, and 100% had the right sign. So rev-vdW-DF2 missed our pass mark (0.2 eV and 25%, with differences under 50% off and 85% right in sign). Trends between faces are barely tested. No measured case had a halogen, a precursor or a large ligand, or was on Mo or a compound.", "A random 75 early fragments were searched again, about three times as hard and from another seed. In rev-vdW-DF2 that found a state over 0.1 eV lower (3% of a mean formation energy) in 6 of them, by at most 0.8 eV. The larger ones among them had had about 50 to 65 starts on PET-MAD, where later ones have 112."], "adsorption_energy_eV": {"reaction": "SiClF3(g) → SiClF3*", "rev-vdW-DF2": -0.31, "r²SCAN+rVV10": -0.4, "optB88-vdW": -0.39, "RPBE": 0.16, "range": "0.56 eV, 178% of their mean size (0.09 eV without RPBE)", "signs": "differ, but only by RPBE's"}, "formation_energy_eV": {"reaction": "3 HF(g) + SiH4(g) + HCl(g) → SiClF3* + 4 H2(g)", "rev-vdW-DF2": -4.95, "r²SCAN+rVV10": -5.37, "optB88-vdW": -5.21, "RPBE": -4.0, "range": "1.37 eV, 28% of their mean size (0.42 eV without RPBE)", "signs": "agree"}, "desorption": {"about": "Whole, by detailed balance with an ideal gas, assuming that every collision sticks with no barrier, on 15 sites a nm². It may react sooner. The adsorbate's atoms vibrate harmonically on a rigid slab, with imaginary modes and those under 50 cm⁻¹ raised to that, which understates the entropy of what is loosely bound.", "°C": [200, 300, 400], "rev-vdW-DF2_zero_point_change_on_adsorbing_eV": 0.02, "free_energy_of_adsorption_at_10_Pa_eV": {"rev-vdW-DF2": [0.85, 1.08, 1.3], "r²SCAN+rVV10": [0.76, 0.99, 1.21], "optB88-vdW": [0.76, 0.99, 1.21]}, "log10_rate_constant_per_s": {"rev-vdW-DF2": [12.9, 13.3, 13.5], "r²SCAN+rVV10": [12.0, 12.5, 12.9], "optB88-vdW": [12.0, 12.5, 12.9], "range": [0.9, 0.8, 0.6]}, "unbound_at_this_structure_or_too_weakly_bound_for_a_rate_in": ["RPBE"]}, "in_rev-vdW-DF2": {"bonded": "no bond to the slab", "bonds_to_the_slab_Å": "none, and the nearest contact is 3.39 Å", "own_bonds_Å": {"F1–Si2": 1.58, "Si2–F3": 1.58, "Si2–F4": 1.58, "Si2–Cl5": 2.02}, "bader_charge_e": -0.05, "bader_charges_e": {"F1": -0.85, "Si2": 3.22, "F3": -0.85, "F4": -0.83, "Cl5": -0.74}, "work_function_eV": {"clean": 4.95, "with_it": 4.95}, "largest_move_of_a_slab_atom_Å": 0.01, "wavenumbers_cm-1": "12 14 22 35 39 41 207 209 317 328 329 557 829 952 958", "poses_and_their_eV_above_it_on_the_structures_mesh": [["no bond to the slab", 0.0], ["no bond to the slab", 0.04], ["no bond to the slab", 0.06]], "structure_Å": "F1 0.00 0.00 3.07; Si2 1.20 -0.97 3.42; F3 2.50 -0.45 2.70; F4 1.44 -0.92 4.98; Cl5 0.78 -2.86 2.85"}, "run_times": ["a search for a fragment's poses with the learned potential PET-MAD (101 atoms): 517 s on 16 vCPUs (Intel Xeon).", "relaxations with a learned potential, and not DFT (101 atoms): 16 s on one shared H100.", "rev-vdW-DF2 relaxation of a slab, 6 runs (96 to 101 atoms): 55 to 1,313 s each on 16 vCPUs (AMD EPYC, Intel Xeon).", "rev-vdW-DF2 single point on a slab, with a search for lower electronic states, 3 runs (96 to 101 atoms): 29 to 535 s each on 16 vCPUs (AMD EPYC).", "r²SCAN+rVV10 single point on a slab, with a search for lower electronic states, 2 runs (96 to 101 atoms): 116 to 1,485 s each on 16 vCPUs (AMD EPYC, Intel Xeon).", "optB88-vdW single point on a slab, with a search for lower electronic states, 2 runs (96 to 101 atoms): 31 to 508 s each on 16 vCPUs (AMD EPYC, Intel Xeon).", "RPBE single point on a slab, with a search for lower electronic states, 2 runs (96 to 101 atoms): 21 to 166 s each on 16 vCPUs (AMD EPYC, Intel Xeon).", "rev-vdW-DF2 force constants of an adsorbate by finite differences in the DFT code (101 atoms): 535 s on 16 vCPUs (AMD EPYC)."]}